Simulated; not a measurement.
{"formula": "Pd(SeO3)2", "space_group": "P2_1/c", "property": "electronic permittivity and Born charges", "method": {"name": "HSE06 perturbation theory, with the ions held, on the structure from r²SCAN", "program": "dft", "known_error": "In our tests of HSE06 on 19 crystals without moments, the electronic permittivity was typically 2% from the measured one, and at worst 35% too low."}, "notes": ["The indices and the reflectance, at normal incidence, hold well below the gap and above the vibrations, and the polarisability is by Clausius and Mossotti's relation. A single permittivity is a mean over directions, and the single index and the reflectance follow from the mean electronic permittivity. The principal indices are listed lowest first, and the birefringence is their spread.", "Tensors have x along a and y in the plane of a and b, and a Born tensor is that of the atom at its site's listed position, with a row for each direction of the field. An element's sites are numbered in the structure's order.", "The structure's stability wasn't tested in HSE06.", "The remaining notes are on the crystal's structure and ground state.", "In our tests on compounds of Rh, Ir, Pd, Pt or Au with oxygen or a halogen, the gap in r²SCAN was typically 30 to 50% narrower than HSE06's, which may itself be too wide."], "structure": {"cell": {"a": 5.167, "b": 6.817, "c": 8.926, "beta": 124.27}, "sites": [["Pd", "2a", 0, 0, 0], ["Se", "4e", 0.3226, 0.1797, 0.8078], ["O", "4e", 0.1991, 0.0801, 0.2573], ["O", "4e", 0.2847, 0.7319, 0.5816], ["O", "4e", 0.3181, 0.166, 1.0007]], "relaxed_in": "r²SCAN", "starting_structure": "a guess, made by putting other elements into another crystal's structure, and relaxing or resizing it with learned potentials"}, "values": {"electronic_permittivity": 4.85, "refractive_index": 2.2, "principal_refractive_indices": [2.091, 2.155, 2.351], "birefringence": 0.26, "reflectance_below_the_gap": 0.141, "electronic_polarisability_Å3_per_formula_unit": 17.4, "electronic_permittivity_tensor": [[5.51, 0, 0.13], [0, 4.37, 0], [0.13, 0, 4.66]], "born_charges_e": [{"site": "Pd", "mean": 3.51, "tensor": [[4.2, -0.48, 0.65], [-0.11, 2.95, 1.28], [-0.27, -0.29, 3.38]]}, {"site": "Se", "mean": 3.53, "tensor": [[4.38, 0.56, -0.7], [-0.72, 2.98, -1.74], [0.68, -1.94, 3.23]]}, {"site": "O1", "mean": -1.78, "tensor": [[-0.82, -0.22, -0.02], [-0.46, -2.55, -1.29], [-0.37, -2.25, -1.97]]}, {"site": "O2", "mean": -1.72, "tensor": [[-2.96, -0.3, -1.35], [-1.03, -0.93, -0.73], [-1.06, -0.37, -1.28]]}, {"site": "O3", "mean": -1.79, "tensor": [[-2.71, -0.61, 1.75], [-0.8, -0.98, 0.95], [0.88, 0.41, -1.67]]}]}, "ground_state": {"method": "r²SCAN", "program": "dft", "energy_above_hull_meV_per_atom": 0, "magnetic_order": "none"}, "run_times": {"this_property": ["HSE06 single point (18 atoms, 16 k-points): 19 s on 16 vCPUs (Intel Xeon).", "HSE06 DFPT permittivity and Born charges with their ground state (18 atoms, 16 k-points, further k-points of its own for the field's response): 1.9 min on 16 vCPUs (Intel Xeon).", "Together these used 36 vCPU-minutes."]}}